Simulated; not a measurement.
{"formula": "La2Ru2Ga2C", "space_group": "C2/m", "property": "electron–phonon coupling and superconductivity", "method": {"name": "Harmonic phonons and their coupling to the electrons by linear response in r²SCAN, without spin–orbit coupling, and then the isotropic Eliashberg equations, with an assumed μ* of 0.13, the conventional value (arXiv:cond-mat/9604124), which we take at the phonons' root mean square energy", "program": "dft", "known_error": "In our tests on 39 superconductors it gave 0.3 to 5.5 times the measured transition temperature, and typically 1.3 times, on 20 its λ was typically 1.5 times the value inferred from experiment, and a few metals that hardly superconduct, or don't, got transitions of up to 12 K."}, "notes": ["The mesh of phonons stands for a supercell 12 Å wide. The electrons' smearing of 0.4 eV, with which the phonons were calculated, can hide a weak charge-density wave. For the sums over the Fermi surface, the phonons and their coupling were interpolated onto a much denser mesh.", "Our own script gets the gap at 0 K, which is Δ and not 2Δ, from the isotropic transition by Mitrović's fit, the coherence length from that gap, and the penetration depth from λ and the plasma energy, as means over directions for a crystal without defects."], "caution": "Some of these results are doubtful; see the notes after them.", "structure": {"cell": {"a": 11.55, "b": 4.274, "c": 7.438, "beta": 130.33}, "sites": [["La", "4i", 0.4423, 0, 0.1764], ["Ru", "4i", 0.1929, 0, 0.2978], ["Ga", "4i", 0.1684, 0, 0.6108], ["C", "2a", 0, 0, 0]], "relaxed_in": "r²SCAN", "starting_structure": "a calculated one from the Alexandria database"}, "values": {"electron_phonon_coupling_lambda": 0.45, "lambda_by_the_element_that_moves": {"La": 0.17, "Ru": 0.11, "Ga": 0.1, "C": 0.07}, "three_lowest_branches_share_of_lambda_percent": 36, "most_strongly_coupled_share_of_the_zone_that_gives_half_of_lambda_percent": 43, "superconducting_temperature_K": 0.55, "superconducting_temperature_at_other_mu_star_K": {"0.10": 1.0, "0.16": 0.25}, "superconducting_temperature_anisotropic_K": 0.56, "superconducting_temperature_by_mcmillans_formula_K": 0.65, "superconducting_temperature_by_allen_and_dynes_formula_K": 0.66, "superconducting_gap_meV": 0.083, "london_penetration_depth_nm": 80, "coherence_length_nm": 690, "sommerfeld_coefficient_with_phonon_enhancement_mJ_per_K2_per_mol_of_formula_units": 10, "states_of_both_spins_at_fermi_level_per_eV_per_atom": 0.43, "plasma_energy_eV": 3.0, "root_mean_square_fermi_speed_1e6_m_per_s": 0.4, "coupling_weighted_logarithmic_mean_phonon_energy_meV": 14, "coupling_weighted_root_mean_square_phonon_energy_meV": 25, "lambda_times_mean_square_phonon_energy_meV2": 270, "phonon_energy_below_which_half_of_lambda_lies_meV": 12, "highest_phonon_energy_meV": 100}, "ground_state": {"method": "r²SCAN", "program": "dft", "energy_above_hull_meV_per_atom": 0, "magnetic_order": "none"}, "notes_on_the_results": {"notes": ["The anisotropic transition temperature is from equations that let the gap vary over the Fermi surface, and follow the density of states away from the Fermi level. At a quarter of that temperature, the middle 90% of the states at the Fermi level have gaps of 0.065 to 0.098 meV, a spread of 40% of their mean. With a transition under 1 K, that spread is unsure, and isn't among the values.", "With an eighth of the points on the mesh for the Fermi surface, λ comes out within 1%, and the transition within 0.1 K. The full mesh's density of states is within 3% of the converged one. The phonons' own mesh wasn't refined. At q = (0.5, 0.5, 0), q = (0.5, 0.5, −0.5), q = (1, 0, 0), q = (1, 0, −0.5) and q = (1.5, 0.5, −0.5) in the reciprocal axes of the cell that is given, where a distortion would double the primitive cell, the phonons are merely interpolated, so an instability there could be missed."]}, "run_times": {"this_property": ["r²SCAN single point (7 atoms, 72 k-points): 12 s on 4 vCPUs (Intel Xeon).", "r²SCAN single point (7 atoms, 672 k-points): 11 s on 16 vCPUs (Intel Xeon).", "r²SCAN relaxation (7 atoms, 288 k-points, 2 steps): 11 s on 16 vCPUs (Intel Xeon).", "r²SCAN DFPT electron–phonon coupling with its ground state, Boltzmann resistivity and Eliashberg equations (7 atoms, 324 k-points, 12-point q-mesh, 6,144-point fine k- and q-mesh): 2.4 h on 60 vCPUs (Intel Xeon).", "Together these used 146 vCPU-hours."]}}